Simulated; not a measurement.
{"formula": "FePt12Al3", "space_group": "P4/mmm", "property": "relaxed structure and formation energy", "method": {"name": "r²SCAN", "program": "our DFT code", "known_error": "On magnetic metals in our tests, it missed measured formation enthalpies by 0.08 eV per atom and volumes by 2% on average. Its competing phases and elements may have used any of our builds. Put on one zero, their energies agreed within 0.13 meV per atom in nine of ten, but about one magnetic run in fifty ended in another state."}, "notes": ["A learned potential took the relaxation's first steps, and DFT finished it. No distortion of lower symmetry was looked for, except any that an order of spins or orbitals brings, so the crystal may be unstable against one.", "The values with spin–orbit coupling rest on a further run, with no atom moved and the spins started along c. All the others leave it out. In our tests on six compounds, our DFT code and VASP differed by 0.01 eV per atom on average in the coupling's effect on the formation energy.", "The hull is built from a list of measured and predicted phases of these elements, in the same method. Most of those were relaxed by a learned potential and then loosely by DFT, which in a few left the potential's cell as it was.", "In our tests the cohesive energies of 22 transition metals missed by 0.4 eV per atom on average, and a compound carries its elements' errors in proportion.", "The states at the Fermi level are averaged over about 0.1 eV.", "A label such as Pt1 counts that element's sites, in the structure's order.", "The formation energy is relative to ferromagnetic bcc Fe, fcc Pt and fcc Al.", "Our list of phases has no other structure of this formula, so none was compared.", "r²SCAN puts the magnetic metals Cr, Fe and Co too low in energy beside many of their compounds, so one that has been made can seem unstable, most of all where that element is among its competing phases. In our tests, the formation energies of CoSb, Co₂P, Zr₂Co, HfCo₂, FeGe, FeSi and Cr₃Si lay about 0.1 to 0.2 eV per atom above measured ones, but those of Pt's alloys with Cr or Fe (CrPt₃, FePt, FePt₃ and Fe₃Pt) lay about as far below.", "r²SCAN can give a metal moments that are too large, or that the real one lacks, and can choose the wrong order."], "values": {"formation_energy_eV_per_atom": -0.615, "energy_above_hull_meV_per_atom": 12, "cohesive_energy_eV_per_atom": 5.84, "band_gap_eV": 0.0, "states_at_fermi_level_per_eV_per_atom": 0.69, "unenhanced_sommerfeld_coefficient_mJ_per_K2_per_mol_of_atoms": 1.63, "density_g_per_cm3": 17.5, "volume_Å3_per_atom": 14.69, "magnetic_order": "antiferromagnetic", "kind_of_order_is_decided_in_this_method": true, "net_moment_μB_per_formula_unit": 0.0, "formation_energy_with_spin_orbit_eV_per_atom": -0.59, "band_gap_with_spin_orbit_eV": 0.0, "states_at_fermi_level_with_spin_orbit_per_eV_per_atom": 0.69, "dimensions_of_bonding": 3, "is_polar": false, "nearest_neighbours_Å": {"Pt–Al": 2.74, "Fe–Pt": 2.75, "Pt–Pt": 2.75}, "neighbours": {"Fe": "12 Pt at 2.75 Å [cuboctahedron]", "Pt1": "8 Pt at 2.75 Å and 4 Fe at 2.75 Å [cuboctahedron]", "Pt2, Pt3 and Pt5": "4 Al at 2.74 to 2.75 Å and 8 Pt at 2.75 Å [cuboctahedron]", "Pt4": "2 Fe at 2.75 Å, 8 Pt at 2.75 Å and 2 Al at 2.76 Å [cuboctahedron]", "Al1 and Al2": "12 Pt at 2.74 to 2.76 Å [cuboctahedron]"}, "shortest_distances_of_other_pairs_Å": {"Al–Al": 3.88, "Fe–Fe": 3.89, "Fe–Al": 3.9}, "lowest_mixture_of_other_formulas": [{"formula": "Pt3Al", "space_group": "P4/mbm", "share_of_atoms": 0.75, "formation_energy_eV_per_atom": -0.736, "structure_is_from": "the Materials Project"}, {"formula": "FePt3", "space_group": "Pm-3m", "share_of_atoms": 0.25, "formation_energy_eV_per_atom": -0.297, "structure_is_from": "the Materials Project"}], "energy_above_that_mixture_meV_per_atom": 12}, "structure": {"cell": {"a": 3.888, "c": 15.554}, "sites": [["Fe", "1a", 0, 0, 0], ["Pt", "1c", 0.5, 0.5, 0], ["Pt", "1d", 0.5, 0.5, 0.5], ["Pt", "2h", 0.5, 0.5, 0.25], ["Pt", "4i", 0, 0.5, 0.1249], ["Pt", "4i", 0, 0.5, 0.3749], ["Al", "1b", 0, 0, 0.5], ["Al", "2g", 0, 0, 0.2506]], "relaxed_in": "r²SCAN", "before_relaxation": {"source": "a calculated one from the Alexandria database", "space_group": "P4/mmm", "cell": {"a": 3.929, "c": 15.621}, "sites": [["Fe", "1a", 0, 0, 0], ["Pt", "1c", 0.5, 0.5, 0], ["Pt", "1d", 0.5, 0.5, 0.5], ["Pt", "2h", 0.5, 0.5, 0.2496], ["Pt", "4i", 0, 0.5, 0.1241], ["Pt", "4i", 0, 0.5, 0.3748], ["Al", "1b", 0, 0, 0.5], ["Al", "2g", 0, 0, 0.2504]]}}, "notes_on_the_results": {"notes": ["The relaxed crystal is itself among the listed phases, one from Alexandria."]}, "run_times": {"relaxation_and_ground_state": ["The learned potential PET-OMat, first guess at the structure, which DFT may not use (16 atoms): 8 s on 4 vCPUs (Intel Xeon).", "Our DFT code, r²SCAN single point, 5 runs (16 atoms): from 12 s (32 k-points, spin-polarised) to 28 s (200 k-points, spin-polarised, light settings) on 4 vCPUs (AMD EPYC), summing to 1.8 min.", "Our DFT code, r²SCAN single point, 8 runs (spin-polarised): from 11 s (16 atoms, 256 k-points, light settings) to 93 s (32 atoms, 396 k-points) on 16 vCPUs (AMD EPYC), summing to 4.3 min.", "Our DFT code, r²SCAN relaxation, 2 runs (spin-polarised, 4 steps): 15 s (16 atoms, 196 k-points) and 51 s (32 atoms, 80 k-points) on 16 vCPUs (AMD EPYC).", "Our DFT code, r²SCAN relaxation (32 atoms, 80 k-points, spin-polarised, 5 steps): 6.1 min on 32 vCPUs (AMD EPYC).", "Our DFT code, r²SCAN single point (32 atoms, 396 k-points, spin-polarised): 18 min on 32 vCPUs (Intel Xeon).", "Our DFT code, r²SCAN single point with band energies (32 atoms, 396 k-points, bands at 112 k-points, spin-polarised): 2.3 min on 16 vCPUs (AMD EPYC).", "Our DFT code, r²SCAN single point with density of states (32 atoms, 42 k-points, 336-point k-mesh for the density of states, spin-polarised): 44 s on 16 vCPUs (AMD EPYC).", "Our DFT code, r²SCAN+SOC single point with density of states (32 atoms, 42 k-points, 336-point k-mesh for the density of states): 3.8 min on 16 vCPUs (AMD EPYC).", "Together these used 16 vCPU-hours."]}}